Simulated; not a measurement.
{"formula": "NbAu4Zn", "space_group": "P4/mmm", "property": "optical response and colour of a metal", "method": {"name": "r²SCAN", "program": "dft", "known_error": "In our tests on 21 metals, its reflectance near 633 nm missed the measured one by 4 percentage points in the median, but by 19 to 28 in copper, TiN and AuAl₂, and in an earlier test by 38 in VN."}, "notes": ["The spectrum is that of independent particles, without local fields or spin–orbit coupling. The free electrons' damping isn't calculated, but taken as 0.1 eV. The transitions between bands are smeared by 0.1 eV, and their lifetimes, which would smooth peaks and dips, are left out.", "A reflectance is a flat surface's at normal incidence, and the colour is that of its mirror reflection in daylight. They and ε are means over polarisations. The film is free-standing and has that mean ε, and the sunlight is AM1.5G. The sphere is far smaller than the wavelength, and a value for a range is a mean over photon energy. The dip is the lowest clear local minimum from 390 to 750 nm, and its place is only rough.", "r²SCAN puts the filled d bands of Au too high, so any transitions from them begin too low, in a true metal by some tenths of an eV.", "The lowest plasmon is taken as the first energy at which ε₁ rises through zero with an ε₂ under 2, or under 5 if that zero is sharp. The strongest peak of energy loss can lie far higher. Over 8 eV ε₁ often grazes zero, so the plasmon can be many eV wide, and another zero could have counted. Its energy hasn't been tested against measurement."], "structure": {"cell": {"a": 2.955, "c": 11.591}, "sites": [["Nb", "1a", 0, 0, 0], ["Au", "2g", 0, 0, 0.3516], ["Au", "2h", 0.5, 0.5, 0.1689], ["Zn", "1d", 0.5, 0.5, 0.5]], "relaxed_in": "r²SCAN", "starting_structure": "a calculated one from the Alexandria database"}, "values": {"unscreened_plasma_energy_of_free_electrons_eV": 6.65, "least_unscreened_plasma_energy_over_polarisations_eV": 5.17, "polarisation_of_plasmon_and_onset": "across c", "lowest_plasmon_eV": 11.62, "interband_onset_eV": null, "reflectance_percent": {"450 nm": 53, "550 nm": 55, "633 nm": 62, "650 nm": 65}, "permittivity_at_633_nm": {"ε1": -7.8, "ε2": 12}, "dip_in_reflectance": {"wavelength_nm": 470, "reflectance_percent": 52}, "interband_ε2": {"0.5 eV": 82, "0.75 eV": 45, "1 eV": 40, "1.25 eV": 31, "1.5 eV": 18, "2 eV": 11, "3 eV": 14, "5 eV": 7.6}, "plasmonic_quality_−ε1/ε2_at_633_nm": 0.66, "colour_CIELAB": {"L*": 79, "a*": 2, "b*": 2, "C*": 3}, "sunlight_absorbed_by_an_opaque_piece_percent": 30, "daylight_through_a_10_nm_film_percent": 30, "width_of_hyperbolic_range_eV": 0.0, "absorption_of_a_small_sphere_in_water_um2_per_um3": {"400 to 700 nm": 18, "700 to 1350 nm": 3.2}, "mean_interband_ε2_from_800_to_2500_nm": 40}, "ground_state": {"method": "r²SCAN", "program": "dft", "energy_above_hull_meV_per_atom": 9, "magnetic_order": "none"}, "notes_on_the_results": {"notes": ["The free electrons' plasma energy is 6.65 eV (7.3 across c and 5.2 along c). The plasmon is given for light polarised across c, where the crystal conducts best. That polarisation's ε₁ first rises through zero at 4.16 eV, but with an ε₂ of 7.5 that is too damped to count as a plasmon. The lowest zero that is sharp, or has little loss, is the plasmon at 11.62 eV.", "Up to 8 eV, the mean ε₂ of the transitions between bands has local peaks of 15 at 2.8 eV and 8.7 at 4.5 eV. For light polarised across c, the ε₂ of the transitions between bands is already over 1 at 0.3 eV, the lowest energy that is looked at, so no onset is given. A clear window, in which it stays under 1 just above the plasmon, is looked for only where the plasmon lies under 5 eV.", "At 633 nm, depending on the polarisation, it reflects 61% across c and 64% along c, a contrast of 3 points.", "Between 0.5 and 5 eV, a small sphere of it in water absorbs with its most prominent peak at 4.00 eV, where its cross-section for each volume is 58 μm² per μm³ and ε is −2.1 + 6.0i for the polarisation that absorbs most. The sphere's plasmon needs ε₁ near −3.5 and a small ε₂.", "From 4.17 eV to 4.42 eV, ε₁ is negative for one polarisation and positive for another. But to count as hyperbolic it has to be larger in size than ε₂ in both, and no such range is 0.05 eV wide. Within that stretch it comes nearest at 4.33 eV, where ε is 0.91 + 9.0i across c and −0.69 + 7.1i along c."]}, "run_times": {"this_property": ["r²SCAN single point with independent-particle optics (6 atoms, 576 k-points, 288-point k-mesh for the optics, 89 bands, k·p interpolation between the k-points): 31 s on 4 vCPUs (AMD EPYC)."]}}